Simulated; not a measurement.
{"formula": "CsRbNpCl6", "space_group": "P-31c", "property": "magnetic ground state among collinear orders", "method": {"name": "r²SCAN+U (U = 1 eV on Np)", "program": "dft", "known_error": "Our tests don't give its error for the magnetic order of a compound of Np or Pu, and it can choose the wrong order, or give one to a crystal that really has none."}, "notes": ["The moments are spins alone, and a site's is that within a sphere whose radius is about 0.4 of its atom's shortest bond.", "The values with spin–orbit coupling rest on a further run, with no atom moved and the spins started along c. All the others leave it out. A small change in an actinide's spin doesn't show that the coupling matters little.", "The moments on neptunium are the spins alone, without the orbital moment, which opposes the spin and is usually as large or larger. The real moments on neptunium, and their order, may be quite different, or they may vanish.", "With spin–orbit coupling a gap in r²SCAN+U is usually too narrow, so it needn't be nearer the real one than the gap without."], "caution": "Some of these results are doubtful; see the notes after them.", "structure": {"cell": {"a": 8.305, "c": 11.325}, "sites": [["Cs", "2c", "1/3", "2/3", 0.25], ["Rb", "2b", 0, 0, 0], ["Np", "2d", "2/3", "1/3", 0.25], ["Cl", "12i", 0.0794, 0.4015, 0.6187]], "relaxed_in": "r²SCAN+U (U = 1 eV on Np)", "starting_structure": "a calculated one from the Alexandria database"}, "values": {"magnetic_order": "ferromagnetic", "kind_of_order_is_decided_in_this_method": false, "net_moment_μB_per_formula_unit": 3.0, "magnetisation_T": 0.1, "site_moments_μB": {"Np": 2.88}, "with_spin_orbit": {"sizes_of_spin_moments_μB": {"Np": 2.73}, "net_spin_moment_μB_per_formula_unit": 2.87}, "without_it_on_the_same_k_points": {"sizes_of_spin_moments_μB": {"Np": 2.88}, "net_spin_moment_μB_per_formula_unit": 3.0}}, "ground_state": {"method": "r²SCAN+U", "program": "dft", "energy_above_hull_meV_per_atom": 41}, "notes_on_the_results": {"notes": ["The magnetic order is undecided, since the lowest states are too close to rank with confidence. One of them has opposed spins and no net moment, and the values are for another. The spins lie 7.4 Å or more apart and hardly couple, so they would be paramagnetic at all but the lowest temperatures.", "This is the lowest state found from six collinear starts. The gap depends on the order: in r²SCAN+U and on the same k-points, another state, with opposed spins and no net moment, has a gap that is 0.09 eV wider.", "The electrons with a U may settle in several states, and this is the lowest that a search found in this cell. A run that starts from free atoms' orbitals, with high parallel spins, ends instead in a metal. That lies 90 meV per atom above the lowest state that a search of the orbitals finds, with both on a starting guess that a learned potential had relaxed and DFT hadn't."]}}